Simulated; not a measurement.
{"formula": "C12H14Cl2N2", "space_group": "Pnnm", "property": "Bader charges", "method": {"name": "r²SCAN+rVV10, with Bader's analysis of the density", "program": "our DFT code", "known_error": "In our tests on over 100 crystals, our DFT code's and VASP's mean charges of an element differed by 0.01 e in the median, and by about 0.3 e at most, in perchlorates, where our DFT code's match a calculation with all the electrons."}, "notes": ["Sites are numbered by element in the order of the structure's list, and are given only where an element's atoms differ by 0.05 e or more.", "A Bader charge is not an oxidation state: in a salt it's usually smaller, and in an alloy it also counts how the atoms share the space.", "Our own script averages the atoms' charges, and gives any maximum of the density on a bond between two like atoms of a non-metal or metalloid to those atoms.", "The remaining notes are on the crystal's structure and ground state.", "In a crystal of molecules, the gap in r²SCAN+rVV10 was typically 35 to 45% narrower than by G₀W₀ in our tests."], "structure": {"cell": {"a": 6.34, "b": 13.113, "c": 7.105}, "sites": [["C", "4g", 0.0971, 0.0309, 0], ["C", "4g", 0.3309, 0.8028, 0], ["C", "8h", 0.1196, 0.6141, 0.3352], ["C", "8h", 0.1935, 0.0608, 0.1686], ["H", "4g", 0.3767, 0.7224, 0], ["H", "8h", 0.0323, 0.6351, 0.2094], ["H", "8h", 0.1287, 0.0412, 0.3045], ["H", "8h", 0.2569, 0.3211, 0.3725], ["N", "4g", 0.4727, 0.138, 0], ["Cl", "4g", 0.2711, 0.3698, 0]], "relaxed_in": "r²SCAN+rVV10", "starting_structure": "a measured one from the Crystallography Open Database"}, "values": {"mean_charges_e": {"C": 0.2, "H": 0.13, "N": -1.34, "Cl": -0.79}, "charges_of_unlike_sites_e": {"C1": 0.0, "C2": 0.24, "C3": 0.45, "C4": 0.02, "H1": 0.11, "H2": 0.18, "H3": 0.14, "H4": 0.1}, "mean_basin_volumes_Å3": {"C": 10.3, "H": 5.5, "N": 10.5, "Cl": 35.7}}, "ground_state": {"method": "r²SCAN+rVV10", "program": "our DFT code", "energy_above_hull_meV_per_atom": 213, "magnetic_order": "none"}, "notes_on_the_results": {"notes": ["The remaining notes are on the crystal's structure and ground state.", "Another structure of this formula, a measured one (COD 1556810) in space group P-1, made of separate Cl and C₁₂H₁₄N₂ groups whose atoms are bonded differently, lies 62 meV per atom below the crystal."]}, "run_times": {"this_property": ["Our DFT code, r²SCAN+rVV10 single point with Bader charges (60 atoms, 64 k-points): 55 s on 16 vCPUs (Intel Xeon)."]}}